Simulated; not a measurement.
{"formula": "Cu2HgCl4", "space_group": "P-42m", "property": "band gap", "method": {"name": "HSE06, without phonons or spin–orbit coupling, but for the values that name the coupling", "program": "dft", "known_error": "In our tests on 80 compounds of Cu or Ag, HSE06 missed the measured gap by 0.35 eV on average, and was usually too narrow."}, "notes": ["The change that spin–orbit coupling makes to the gap is from HSE06 made self-consistent with it.", "The remaining notes are on the crystal's structure and ground state.", "r²SCAN binds monovalent Cu in halides too weakly against divalent Cu and the metal, by 0.3 to 0.5 eV for each Cu atom in our tests against measurement. So it makes the real CuCl, CuBr and CuI unstable, and halides with less Cu too stable."], "structure": {"cell": {"a": 5.304, "c": 6.002}, "sites": [["Cu", "2e", 0.5, 0, 0], ["Hg", "1b", 0.5, 0.5, 0.5], ["Cl", "4n", 0.2394, 0.2394, 0.2242]], "relaxed_in": "r²SCAN", "starting_structure": "a calculated one from the Open Quantum Materials Database"}, "values": {"band_gap_eV": 1.48, "gap_type": "direct", "valence_top_at": "Γ", "conduction_bottom_at": "Γ", "least_direct_gap_eV": 1.48, "band_gap_with_spin_orbit_eV": 1.45, "least_direct_gap_with_spin_orbit_eV": 1.45}, "ground_state": {"method": "r²SCAN", "program": "dft", "energy_above_hull_meV_per_atom": 69, "band_gap_eV": 0.32, "band_gap_with_spin_orbit_eV": 0.28, "magnetic_order": "none"}, "notes_on_the_results": {"notes": ["The coupling changes the ground state's gap by at most a third, and on average narrows its direct gaps by under a third of the least one, so the bands are taken not to be inverted by it."]}, "run_times": {"this_property": ["HSE06 single point with band energies (7 atoms, 5×5×5 k-mesh, bands at 6 k-points): 17 s on 16 vCPUs (AMD EPYC).", "HSE06+SOC single point (7 atoms, 5×5×5 k-mesh): 2.4 min on 16 vCPUs (Intel Xeon).", "Together these used 43 vCPU-minutes."]}}